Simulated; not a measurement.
{"formula": "Y4FeGa12", "space_group": "Im-3m", "property": "electric field gradients and quadrupole couplings", "method": {"name": "r²SCAN", "program": "dft", "known_error": "In our tests on 74 crystals, none a known magnet or with a U, 83 quadrupole couplings lay typically 10% from the measured ones, but small ones can be far off, and in four salts with nearly degenerate d orbitals Fe's Mössbauer splittings were mostly 1.6 to 3 times too large."}, "notes": ["The gradients are for atoms at rest. Vzz is the tensor's principal value of largest size. A coupling is the size of eQVzz/h, for the isotope's tabulated quadrupole moment Q (Stone, IAEA, INDC(NDS)-0833, 2021). A site's number counts its element's sites in the structure's order.", "The gradients are those of the magnetic state, whose order, uneven filling of the orbitals or slight distortion can give a site a gradient or an asymmetry that the structure's symmetry forbids. Where it makes a site's atoms differ, the largest is given. An NQR line leaves out the hyperfine field of that order, which would split it.", "The remaining notes are on the crystal's structure and ground state.", "r²SCAN puts the magnetic metals Cr, Fe and Co too low in energy beside many of their compounds, so one that has been made can seem unstable, most of all where that element is among its competing phases.", "r²SCAN can give a metal moments that are too large, or that the real one lacks, and can choose the wrong order."], "caution": "Some of these results are doubtful; see the notes after them.", "structure": {"cell": {"a": 8.553}, "sites": [["Y", "8c", 0.25, 0.25, 0.25], ["Fe", "2a", 0, 0, 0], ["Ga", "12d", 0.25, 0, 0.5], ["Ga", "12e", 0.2898, 0, 0]], "relaxed_in": "r²SCAN", "starting_structure": "a measured one from the Crystallography Open Database"}, "values": {"sites": {"Y": {"Vzz_1e21_V_per_m2": 2.72, "asymmetry": 0.0}, "Fe": {"Vzz_1e21_V_per_m2": 0.0}, "Ga1": {"Vzz_1e21_V_per_m2": 6.45, "asymmetry": 0.0, "Vzz_axis": "along ⟨100⟩", "isotope": "69Ga", "quadrupole_coupling_size_MHz": 26.7, "highest_NQR_line_MHz": 13.3}, "Ga2": {"Vzz_1e21_V_per_m2": -0.48, "asymmetry": 0.0, "Vzz_axis": "along ⟨100⟩ (towards a neighbouring Fe)", "isotope": "69Ga", "quadrupole_coupling_size_MHz": 2.0, "highest_NQR_line_MHz": 1.0}}}, "ground_state": {"method": "r²SCAN", "program": "dft", "energy_above_hull_meV_per_atom": 21, "magnetic_order": "ferromagnetic"}, "notes_on_the_results": {"notes": ["At Ga2, a coarser mesh of k-points changes the gradient by 22%.", "By Löwdin's projections, Ga1's p orbital along the axis of Vzz holds 0.58 electrons, and the two across it 0.74 each on average; Ga2's p orbital along the axis of Vzz holds 0.72 electrons, and the two across it 0.73 each on average. These counts move charge from anions to cations, so they compare only between sites with like neighbours, and to about 0.03 electron. In our tests an imbalance of under 0.2 electron followed the gradient poorly.", "At Y, a coarser mesh of k-points may change the gradient by up to a quarter, or by 0.04 × 10²¹ V/m² where it is small."]}, "run_times": {"this_property": ["r²SCAN single point with electric field gradients, 2 runs (17 atoms, spin-polarised): 18 s (7×7×7 k-mesh) and 34 s (9×9×9 k-mesh) on 16 vCPUs (AMD EPYC).", "r²SCAN single point (17 atoms, 256 k-points, spin-polarised): 28 s on 16 vCPUs (AMD EPYC).", "Together these used 21 vCPU-minutes."]}}